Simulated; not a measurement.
{"formula": "RbPbMnCl5", "space_group": "C2/c", "property": "orbital make-up of the electronic states", "method": {"name": "r²SCAN+U+rVV10 (U = 1.7 eV on Mn), with Löwdin's projections of the states", "program": "our DFT code", "known_error": "In our tests on eleven compounds of Cr to Ni, VASP's U, which acts on other orbitals than our DFT code's, gave the d states 1 to 9 points more of the valence edge, in one made the lowest empty state another band's, and moved the d states' centre up by up to 0.4 eV and the anion's p down by up to 0.6 in the five where those were compared, while another choice of orbitals often changes a share by 10 to 60% of itself."}, "notes": ["Our DFT code projects the states on free atoms' orbitals, made orthogonal by Löwdin's method, and our own script averages over energy, so counts and shares are approximate.", "A shell's centre is the mean energy of the middle 80% of its filled states, over all its element's atoms, and its marks are the means around their 10% and 90% points. Its count includes its share of the bonds, so a formally empty shell has one too.", "Energies are from the valence-band top, and states are counted down to −12 eV, or −17 for Rb 4p, Pb 6s, Pb 6p and Cl 3p. A shell may have gaps between its marks, so its centre is a mean and needn't be a level. Weight in a distant band can pull a mark far out, and the centre too.", "The U lowers the filled states of the shell that it acts on and raises the empty ones, so these figures depend on its size.", "The shares of the highest filled and the lowest empty state are means over any states that are degenerate with them. Those within 0.3 eV can differ, since a flatter band nearby can outweigh that state.", "The rest of the states lies in shells that aren't named, such as most elements' outer s, or in no orbital, as between the atoms. Most metals' empty p shells aren't projected on, so their neighbours' counts and shares take in part of that weight.", "These states are calculated without spin–orbit coupling, which would split Pb 6p and Rb 4p.", "The remaining notes are on the crystal's structure and ground state.", "In our tests on five chlorides and bromides, the gap in r²SCAN with a U was up to 1.5 eV too narrow.", "With spin–orbit coupling a gap in r²SCAN+U+rVV10 is usually too narrow, so it needn't be nearer the real one than the gap without.", "r²SCAN+U+rVV10 can choose the wrong magnetic order, or give one to a crystal that really has none."], "values": {"filled_shells": {"Rb 4p": {"electrons_per_atom": 6.0, "centre_eV": -9.24, "lower_mark_eV": -9.3, "upper_mark_eV": -9.2}, "Pb 6s": {"electrons_per_atom": 2.0, "centre_eV": -5.95, "lower_mark_eV": -7.8, "upper_mark_eV": -0.3}, "Pb 6p": {"electrons_per_atom": 1.2, "centre_eV": null, "lower_mark_eV": null, "upper_mark_eV": -1.8}, "Mn 3d": {"electrons_per_atom": 5.2, "centre_eV": -2.77, "lower_mark_eV": -3.9, "upper_mark_eV": -0.8}, "Cl 3p": {"electrons_per_atom": 5.6, "centre_eV": -2.05, "lower_mark_eV": -3.6, "upper_mark_eV": -0.9}}, "shares_within_0.3_eV_of_the_valence_band_top_percent": {"Cl 3p": 73, "Pb 6s": 18, "Mn 3d": 6, "Pb 6p": 1, "the rest": 2}, "shares_within_0.3_eV_of_the_conduction_band_bottom_percent": {"Pb 6p": 50, "Mn 3d": 25, "Cl 3p": 7, "the rest": 18}, "shares_of_the_highest_filled_state_percent": {"Cl 3p": 74, "Pb 6s": 21, "Mn 3d": 3, "the rest": 1}, "shares_of_the_lowest_empty_state_percent": {"Pb 6p": 54, "Mn 3d": 20, "Cl 3p": 6, "the rest": 20}}, "structure": {"cell": {"a": 9.021, "b": 12.526, "c": 9.805, "beta": 112.68}, "sites": [["Rb", "4e", 0, 0.3559, 0.25], ["Pb", "4a", 0, 0, 0], ["Mn", "4e", 0, 0.6846, 0.25], ["Cl", "4e", 0, 0.1038, 0.25], ["Cl", "8f", 0.125, 0.2085, 0.6263], ["Cl", "8f", 0.1712, 0.4276, 0.9443]], "relaxed_in": "r²SCAN+U+rVV10 (U = 1.7 eV on Mn)", "starting_structure": "a calculated one from the Alexandria database"}, "ground_state": {"method": "r²SCAN+U+rVV10", "program": "our DFT code", "energy_above_hull_meV_per_atom": 86, "magnetic_order": "antiferromagnetic"}, "notes_on_the_results": {"notes": ["Part of Pb 6p lies far down, among the s bands, which pull its lower mark down to −14.3 eV, and can pull its centre too, which comes out at −4.64 eV, so neither is given as a value.", "The highest energy at which Rb 4p holds most of the states is −9.17 eV, and the next band begins 1.90 eV above that."]}, "run_times": {"this_property": ["Our DFT code, r²SCAN+U+rVV10 single point with density of states (16 atoms, 48 k-points, 384-point k-mesh for the density of states, spin-polarised): 2.4 min on 16 vCPUs (AMD EPYC)."]}}